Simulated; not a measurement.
{"formula": "C12H12N8NiO", "space_group": "P-1", "property": "refractive index and optical absorption", "method": {"name": "r²SCAN+rVV10 by independent particles, moved to HSE06's gap, without excitons, local fields, phonons or spin–orbit coupling", "program": "dft", "known_error": "We have no test on magnets, and in our tests on 54 other crystals with direct gaps over 1.2 eV, it missed the refractive index measured below the gap by 3% on average."}, "notes": ["In a magnet one shift for all transitions is crude, and those within an ion's own shell, which colour many such crystals, are missing.", "The onsets share the error of HSE06's gap. In our tests on 44 magnetic insulators of 3d metals, HSE06 missed the measured gap, mostly an edge of absorption, by 0.7 eV on average, and was usually too wide.", "Coordinates of k are in the reciprocal axes of the conventional cell.", "The remaining notes are on the crystal's structure and ground state.", "Without a U, the gap in r²SCAN+rVV10 of a compound with moments on an open d shell can be several times too narrow.", "r²SCAN+rVV10 can choose the wrong magnetic order, or give one to a crystal that really has none."], "caution": "The crystal's structure or ground state is in some doubt; see the notes after the results.", "values": {"refractive_index_at_long_wavelengths": 1.67, "electronic_permittivity": 2.78, "refractive_index_at_589_nm": 1.69, "refractive_index_at_589_nm_by_polarisation": {"at 27° from c": 1.6, "at 25° from a": 1.69, "at 39° from b": 1.77}, "birefringence_at_long_wavelengths": 0.169, "birefringence_at_589_nm": 0.178, "abbe_number": 41, "onset_of_direct_absorption_at_1_per_μm_eV": 5.46, "onset_above_band_gap_eV": 0.31, "onset_of_direct_absorption_at_10_per_μm_eV": 5.51, "direct_absorption_at_589_nm_per_μm": 0, "efficiency_of_an_ideal_solar_cell_0.5_μm_thick_by_direct_absorption_percent": 0.0}, "structure": {"cell": {"a": 8.364, "b": 8.521, "c": 10.553, "alpha": 76.56, "beta": 75.01, "gamma": 89.09}, "sites": [["Ni", "1a", 0, 0, 0], ["Ni", "1b", 0, 0, 0.5], ["C", "2i", 0.0273, 0.5952, 0.3014], ["C", "2i", 0.1419, 0.1684, 0.4859], ["C", "2i", 0.1598, 0.2106, 0.1483], ["C", "2i", 0.1489, 0.8498, 0.5419], ["C", "2i", 0.1874, 0.6504, 0.2829], ["C", "2i", 0.2092, 0.795, 0.1834], ["C", "2i", 0.2046, 0.2931, 0.7998], ["C", "2i", 0.2788, 0.3385, 0.1113], ["C", "2i", 0.3054, 0.3941, 0.9737], ["C", "2i", 0.3251, 0.8955, 0.81], ["C", "2i", 0.4307, 0.135, 0.6859], ["C", "2i", 0.461, 0.9729, 0.7064], ["O", "2i", 0.4685, 0.5672, 0.6759], ["N", "2i", 0.0383, 0.2956, 0.7843], ["N", "2i", 0.0719, 0.8276, 0.1427], ["N", "2i", 0.1155, 0.1884, 0.0413], ["N", "2i", 0.2032, 0.3029, 0.9355], ["N", "2i", 0.2182, 1.0021, 0.8512], ["N", "2i", 0.2294, 0.2792, 0.4723], ["N", "2i", 0.2361, 0.7485, 0.572], ["N", "2i", 0.2838, 0.1479, 0.7735], ["H", "2i", 0.0446, 0.5104, 0.6325], ["H", "2i", 0.1038, 0.1342, 0.2468], ["H", "2i", 0.275, 0.5945, 0.336], ["H", "2i", 0.2792, 0.3959, 0.7287], ["H", "2i", 0.3165, 0.8774, 0.1396], ["H", "2i", 0.2984, 0.7684, 0.8552], ["H", "2i", 0.3357, 0.3836, 0.1773], ["H", "2i", 0.3864, 0.4872, 0.898], ["H", "2i", 0.3896, 0.6366, 0.6372], ["H", "2i", 0.4231, 0.3869, 0.3816], ["H", "2i", 0.4355, 0.0821, 0.3486], ["H", "2i", 0.499, 0.24, 0.6161]], "relaxed_in": "r²SCAN+rVV10", "starting_structure": "a measured one from the Crystallography Open Database"}, "ground_state": {"method": "r²SCAN+rVV10", "program": "dft", "energy_above_hull_meV_per_atom": 270, "magnetic_order": "ferromagnetic", "kind_of_order_is_decided_in_this_method": false}, "notes_on_the_results": {"notes": ["Every transition is moved up by 1.84 eV, which makes the least direct gap 5.16 eV, as in HSE06. That is also its band gap, to within 0.02 eV.", "The transition across r²SCAN+rVV10's least direct gap, at the zone-boundary point k = (0, 0, 0.5), is forbidden or nearly so: its Kane energy 2|p|²/m is under 0.01 eV. The first transition at that point whose mean Kane energy is 1 eV or more lies 0.76 eV higher.", "Some polarisation reaches 1 per μm at 5.34 eV, and at 5.72 eV all of them do, a spread of 0.38 eV. The first polarisation lies at 17° from c and the last at 27° from c, 20° apart. In between, the strongest absorption falls back to 0.04 per μm, at 5.42 eV.", "Up to 12 eV, the mean ε₂, smoothed by 0.1 eV, has peaks of 1.5 at 5.9 eV, 3.1 at 7.4 eV and 3.3 at 9.1 eV.", "The remaining notes are on the crystal's structure and ground state.", "Its volume ends 5% smaller than in the measured structure from which it began. The calculation leaves out thermal and zero-point expansion.", "The magnetic order is undecided, since the lowest states are too close to rank with confidence. The spins lie 8.4 Å or more apart and hardly couple, so they would be paramagnetic at all but the lowest temperatures."]}, "run_times": {"this_property": ["HSE06 single point with band energies (68 atoms, 12 k-points, bands at 7 k-points, spin-polarised): 2.3 min on 32 vCPUs (Intel Xeon).", "r²SCAN+rVV10 single point with independent-particle optics (68 atoms, 72 k-points, 303 bands, k·p interpolation between the k-points, spin-polarised): 7.6 min on 16 vCPUs (Intel Xeon).", "r²SCAN+rVV10 single point with independent-particle optics (68 atoms, 72 k-points, 1 k-point for the optics, 106 empty bands, spin-polarised): 5.6 min on 16 vCPUs (Intel Xeon).", "Together these used 4.7 vCPU-hours."]}}